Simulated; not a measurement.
{"formula": "LiPaAsN", "space_group": "P4/nmm", "property": "refractive index and optical absorption", "method": {"name": "r²SCAN with spin–orbit coupling, by independent particles, with the shift that would give HSE06's gap without the coupling, and without excitons, local fields or phonons", "program": "dft", "known_error": "In our tests it missed 15 measured gaps of compounds of Tl, Pb or Bi by 0.4 eV on average, mostly too low, and eight refractive indices were 4% too high."}, "notes": ["Each transition is smeared by 0.1 eV, which limits how well an onset is placed.", "r²SCAN misplaces the f levels of Pa, so the transitions from or to them are unreliable.", "The remaining notes are on the crystal's structure and ground state.", "Few compounds of Pa have been made, so a missing competing phase is likelier than usual.", "The ground state's two gaps alone don't show whether spin–orbit coupling has inverted the bands."], "caution": "The crystal's structure or ground state is in some doubt; see the notes after the results.", "structure": {"origin_choice": 2, "cell": {"a": 3.872, "c": 8.85}, "sites": [["Li", "2a", 0.75, 0.25, 0], ["Pa", "2c", 0.25, 0.25, 0.3634], ["As", "2c", 0.25, 0.25, 0.8082], ["N", "2b", 0.75, 0.25, 0.5]], "relaxed_in": "r²SCAN", "starting_structure": "a calculated one from the Alexandria database"}, "values": {"refractive_index_at_long_wavelengths": 4.07, "electronic_permittivity": 16.5, "refractive_index_at_589_nm": 4.09, "refractive_index_at_589_nm_by_polarisation": {"across c": 3.97, "along c": 4.36}, "birefringence_at_long_wavelengths": 0.62, "birefringence_at_589_nm": 0.391, "abbe_number": null, "onset_of_direct_absorption_at_1_per_μm_eV": 0.48, "onset_above_band_gap_eV": 0.13, "onset_of_direct_absorption_at_10_per_μm_eV": 1.43, "direct_absorption_at_589_nm_per_μm": 38, "efficiency_of_an_ideal_solar_cell_0.5_μm_thick_by_direct_absorption_percent": 7.2}, "ground_state": {"method": "r²SCAN", "program": "dft", "energy_above_hull_meV_per_atom": 0, "magnetic_order": "none"}, "notes_on_the_results": {"notes": ["Every transition is moved up by 0.20 eV, which without the coupling would make the least direct gap 0.49 eV, as in HSE06. The coupling narrows r²SCAN's least direct gap by 0.03 eV, to 0.26 eV, which the shift makes 0.46 eV. It narrows r²SCAN's band gap by 0.10 eV, and the same change turns the 0.45 eV in HSE06 into 0.35 eV.", "Some polarisation reaches 1 per μm at 0.46 eV, and at 0.92 eV all of them do, a spread of 0.46 eV. By axis, it is first reached at 0.46 eV across c and 0.92 eV along c.", "Up to 7 eV, the mean ε₂, smoothed by 0.1 eV, has a peak of 17 at 2.4 eV.", "Light of 589 nm lies above the direct gap, so the index there is the real part of a complex one, which we haven't tested and which can change fast with the wavelength. The mean index doesn't rise from 656 nm to 486, where it is 4.50 and 3.53, so it has no Abbe number.", "Sunlight (AM1.5G) offers 67.6 mA/cm² above the band gap of 0.35 eV, of which a film 500 nm thick on a mirror, with no reflection at its front, absorbs 65.0 by direct transitions. With only the radiative loss of a perfect absorber with that gap, a film's efficiency would be 7.2%.", "Without the coupling, by the same functional and shift, absorption would reach 1 per μm at 0.70 eV, which is 0.25 eV above its band gap of 0.45 eV; the spread between polarisations would be 0.62 eV; at 589 nm the absorption would be 42 per μm and the index 4.40; a film's efficiency would be 11.0%.", "The remaining notes are on the crystal's structure and ground state.", "In r²SCAN, a gap as narrow as this crystal's is often half the real one, or less."]}, "run_times": {"this_property": ["r²SCAN single point (8 atoms, 72 k-points): 8 s on 4 vCPUs (Intel Xeon).", "HSE06 single point with band energies, 2 runs (8 atoms, 147 k-points): 86 s (bands at 5 k-points) and 1.8 min (bands at 7 k-points) on 16 vCPUs (Intel Xeon).", "HSE06 single point (8 atoms, 147 k-points): 24 s on 16 vCPUs (AMD EPYC).", "r²SCAN+SOC single point with band energies (8 atoms, 100 k-points, with a search for the band edges over many further k-points): 8 s on 16 vCPUs (Intel Xeon).", "r²SCAN+SOC ground state and band symmetries (8 atoms, 256 k-points): 19 s on 16 vCPUs (AMD EPYC).", "r²SCAN+SOC single point with independent-particle optics (8 atoms, 288 k-points, 18,432-point k-mesh for the optics, 104 empty bands): 23 min on 32 vCPUs (Intel Xeon).", "r²SCAN single point with independent-particle optics (8 atoms, 288 k-points, 18,432-point k-mesh for the optics, 88 bands): 50 s on 16 vCPUs (AMD EPYC).", "r²SCAN single point with independent-particle optics (8 atoms, 256 k-points, 128-point k-mesh for the optics, 88 bands, k·p interpolation between the k-points): 75 s on 4 vCPUs (Intel Xeon).", "Together these used 14 vCPU-hours."]}}